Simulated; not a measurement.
{"formula": "TbCr6Ge6", "space_group": "Amm2", "property": "Bader charges", "method": {"name": "r²SCAN, with Bader's analysis of the density", "program": "our DFT code", "known_error": "In our tests on ten compounds of lanthanides with 4f in the core, our DFT code's charge on the lanthanide was 0.03 to 0.08 e higher than VASP's, and no other element's differed by more."}, "notes": ["Sites are numbered by element in the order of the structure's list, and are given only where an element's atoms differ by 0.05 e or more.", "A Bader charge is not an oxidation state: in a salt it's usually smaller, and in an alloy it also counts how the atoms share the space.", "Our own script averages the atoms' charges, and gives any maximum of the density on a bond between two like atoms of a non-metal or metalloid to those atoms.", "Electrons between the atoms, as in an electride, count as an atom's unless the density has a maximum there.", "The remaining notes are on the crystal's structure and ground state.", "Tb is calculated as trivalent, with its 4f electrons held in the core, so their moment and levels are left out. Its PAW file is pslibrary's, regenerated with an added f projector that was set by agreement with VASP.", "r²SCAN can give a metal moments that are too large, or that the real one lacks, and can choose the wrong order.", "r²SCAN's large moments on Cr made several metals' volumes over 5% too large in our tests."], "caution": "The crystal's structure or ground state is in some doubt; see the notes after the results.", "values": {"mean_charges_e": {"Tb": 1.51, "Cr": 0.51, "Ge": -0.76}, "charges_of_unlike_sites_e": {"Ge1": -0.62, "Ge2": -1.08, "Ge3": -0.59}, "mean_basin_volumes_Å3": {"Tb": 16.3, "Cr": 12.2, "Ge": 19.5}}, "structure": {"cell": {"a": 8.282, "b": 9.384, "c": 5.304}, "sites": [["Tb", "2a", 0, 0, 0], ["Cr", "4c", 0.2528, 0, 0.4799], ["Cr", "8f", 0.251, 0.2437, 0.2623], ["Ge", "4c", 0.3475, 0, 0.9803], ["Ge", "4d", 0, 0.1622, 0.5073], ["Ge", "4e", 0.5, 0.1646, 0.5145]], "relaxed_in": "r²SCAN", "starting_structure": "a calculated one from the Materials Project"}, "ground_state": {"method": "r²SCAN", "program": "our DFT code", "energy_above_hull_meV_per_atom": 0, "magnetic_order_without_4f_moments": "antiferromagnetic"}, "notes_on_the_results": {"notes": ["The remaining notes are on the crystal's structure and ground state.", "The crystal's relaxation began in space group P6/mmm with 13 atoms in the primitive cell, and didn't keep that symmetry.", "A non-collinear magnetic order, of which none was calculated, is likely to be lower."]}, "run_times": {"this_property": ["Our DFT code, r²SCAN single point with Bader charges (26 atoms, 224 k-points, spin-polarised): 1.9 min on 16 vCPUs (AMD EPYC)."]}}